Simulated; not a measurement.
{"formula": "Nb2Pt9Ga", "space_group": "P4/mmm", "property": "Bader charges", "method": {"name": "r²SCAN, with Bader's analysis of the density", "program": "our DFT code", "known_error": "In our tests on over 100 crystals, our DFT code's and VASP's mean charges of an element differed by 0.01 e in the median, and by about 0.3 e at most, in perchlorates, where our DFT code's match a calculation with all the electrons."}, "notes": ["Sites are numbered by element in the order of the structure's list, and are given only where an element's atoms differ by 0.05 e or more.", "A Bader charge is not an oxidation state: in a salt it's usually smaller, and in an alloy it also counts how the atoms share the space.", "Our own script averages the atoms' charges, and gives any maximum of the density on a bond between two like atoms of a non-metal or metalloid to those atoms.", "Electrons between the atoms, as in an electride, count as an atom's unless the density has a maximum there.", "The values leave out spin–orbit coupling."], "structure": {"cell": {"a": 3.951, "c": 11.894}, "sites": [["Nb", "2g", 0, 0, 0.3279], ["Pt", "1c", 0.5, 0.5, 0], ["Pt", "2e", 0, 0.5, 0.5], ["Pt", "2h", 0.5, 0.5, 0.334], ["Pt", "4i", 0, 0.5, 0.1685], ["Ga", "1a", 0, 0, 0]], "relaxed_in": "r²SCAN", "starting_structure": "a calculated one from the Alexandria database"}, "values": {"mean_charges_e": {"Nb": 1.72, "Pt": -0.48, "Ga": 0.9}, "charges_of_unlike_sites_e": {"Pt1": -0.4, "Pt2": -0.54, "Pt3": -0.53, "Pt4": -0.45}, "mean_basin_volumes_Å3": {"Nb": 11.6, "Pt": 16.8, "Ga": 11.1}}, "ground_state": {"method": "r²SCAN", "program": "our DFT code", "energy_above_hull_meV_per_atom": 51, "magnetic_order": "none"}, "run_times": {"this_property": ["Our DFT code, r²SCAN single point with Bader charges (12 atoms, 486 k-points): 63 s on 4 vCPUs (Intel Xeon)."]}}